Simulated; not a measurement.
{"title": "HF replacing CH₃ on (*O)₃Si(CH₃), on α-cristobalite SiO₂(101) with 4.9 Si–CH₃ per nm²", "sort": "exchange of an end group", "process": "chemical etching, by neutral molecules or atoms in a vacuum, with no ions, light or solvent", "equation": "(*O)₃Si(CH₃) + HF(g) → (*O)₃SiF + CH₄(g)", "notation": "A star marks an atom that is bound to the rest of the solid, a dot a dangling bond, and (g) one molecule or atom in the gas.", "surface": "α-cristobalite SiO₂(101) with 4.9 Si–CH₃ per nm².", "molecules": ["HF, hydrogen fluoride"], "series": [{"series": "A molecule breaks one of a surface atom's bonds (the proton's relay: none; the surface: α-cristobalite SiO₂(101) with 4.9 Si–CH₃ per nm²; the site: 1; the bond: to CH₃; the atom's end groups: (CH₃); the atom's bonds to the solid: 3)", "what_changes": "the etchant", "here": "HF"}, {"series": "A molecule breaks one of a surface atom's bonds (the etchant: HF; the surface: α-cristobalite SiO₂(101) with 4.9 Si–CH₃ per nm²; the site: 1; the bond: to CH₃; the atom's end groups: (CH₃); the atom's bonds to the solid: 3)", "what_changes": "the proton's relay", "here": "none"}, {"series": "A molecule breaks one of a surface atom's bonds (the etchant: HF; the proton's relay: none; the atom's end groups: (CH₃); the atom's bonds to the solid: 3; the kind of bond: an end group's)", "what_changes": "the surface and its site", "here": "α-cristobalite SiO₂(101) with 4.9 Si–CH₃ per nm²; site 1; (*O)₃Si(CH₃); bond to CH₃"}], "method": {"slab": "The slab was cut from the bulk crystal, with two sheets of tetrahedra. Its lowest layers are held at the bulk's places, and their cut bonds are capped with H. Its top was annealed with the learned potential PET-MAD-S 1.6, and r²SCAN+rVV10 then chose among several forms. For this record DFT relaxed all but the 40 held atoms of the slab's 128 (Si₃₂C₈H₃₂O₅₆), in a periodic cell of 12.86 by 12.86 Å at 99° (1.63 nm²) that is 22.5 Å high.", "dft": "Plane-wave PAW DFT, with a cutoff of 570 eV (around which the plane waves fade out), the Γ point alone, Gaussian smearing of 0.01 eV and a dipole correction. Each gas is one molecule in a box, at the same cutoff. Structures were converged on r²SCAN+rVV10's own forces, to 0.03 eV/Å unless a doubt says otherwise, by our optimiser, in which a learned potential only chooses the next point. Each energy is then a single point with a search for lower electronic states, magnetic ones included. The values in HSE06-D3(BJ), rev-vdW-DF2, RPBE and ωB97M-V are such single points on r²SCAN+rVV10's structures, and not those methods' own minima or saddles. RPBE has no dispersion term, so can put a state that dispersion binds, as it does a large adsorbed molecule, far too high.", "search": "Paths were searched with the potential PET-MAD (PET-MAD-S 1.6, learned from r²SCAN without spin), with D3(BJ) added. From 1 choice of reacting atoms it relaxed 96 poses with the bonds half made, tried to climb from 2 of them to saddles, and drove the bonds from 10 other starts, and found 12 paths, repeats included. 2 of the lowest paths were then tried in DFT. The record gives one that runs downhill from the gas if there is one, and otherwise the lowest, preferring those without side reactions. Each saddle has a negative curvature in DFT, and was followed down on both sides. A lower path, or another reaction altogether, may exist. Any barrier between the gas and the path's start wasn't searched for in DFT. Beside those counts, a second search from 22 new starts, with another learned potential, offered DFT one further path. The path that is given came from it. The lowest product was also sought by a second search, from new starts.", "clusters": "A value “on a cluster” is the slab's in ωB97M-V, plus the named method's less ωB97M-V's on CH7FO3Si, which is cut from each structure around the reacting atoms, with H on its 3 cut bonds. A gas is its own cluster. Those runs are the DFT code's, all-electron and scalar-relativistic, with the functionals in x2c-TZVPPall with added diffuse functions, and with no counterpoise correction. CCSD(T) is on restricted Hartree–Fock orbitals, with a frozen core and frozen natural orbitals, in x2c-TZVPPall, and MP2 adds the step to x2c-QZVPPall with diffuse functions, without extrapolating. Whatever the cluster leaves out, such as most of a molecule's binding by dispersion, stays the hybrid's. As a test of the cut, the change from r²SCAN+rVV10 to ωB97M-V in the barrier differs by 0.01 eV between cluster and slab, or 1% of that value.", "zero_point_terms": "They are harmonic, from the vibrations of 10 atoms at and around the reacting bonds, with all the others held.", "warnings": "The optimiser's points go through the program's interface for dynamics, which can warn of a trajectory's energy whenever the search jumps to an unrelated structure. A real change of electronic state at a given structure shows against its single point, and is then listed as a doubt."}, "known_errors": ["Where 17 saddles from the same search were set against experiments, mostly for small molecules on silicon and metals, r²SCAN+rVV10's energy from the gas was off by 0.38 eV on average (70% of their mean size), and too low in 16. Against seven measured activation energies of eliminations from silanes, halodisilanes and germanes in the gas, r²SCAN+rVV10 with zero-point terms was off by 0.18 eV on average (8%), and missed our mark on the changes between like reactions (0.28 eV off, or about 100% of their mean size). On those molecules ωB97M-V (7%) and CCSD(T) (5%) met our marks. The highest step of one atom's removal didn't predict the measured activation energies of eight whole etches of Si and SiO₂, and missed our mark. Three of those, all by halogens or their atoms, had a stage for which no path to a stable product was found, and the other five were off by 0.8 eV on average (about 80%).", "In a random 44 steps with a whole barrier, a harder search from another seed moved that by a mean 0.04 eV (3%), and lowered no highest saddle by over 0.05 eV, but in two it found only a barrier 0.3 or 0.5 eV (5 or 48%) higher. Of eight with a partial or stray path, it lowered one by 1.05 eV (75% of those barriers' mean). Of 11 with no barrier, it gave a saddle in one. ", "Energies are electronic ones, extrapolated to no smearing, with no zero-point, thermal or entropy terms and no spin–orbit coupling. They hold for this slab and coverage, and the slab's size wasn't varied for this case."], "reacting_bonds": {"mechanism_searched": "The reacting Si atom gains F, and the C atom from which it parts gains H.", "site_and_mechanism": "directly", "bonds_to_form": ["Si81–F129", "C113–H130"], "bonds_to_break": ["F129–H130", "Si81–C113"]}, "outcome": "One saddle was found on the path.", "values": [{"quantity": "barrier", "definition": "The energy of the saddle less that of the path's start.", "eV": {"r²SCAN+rVV10": 1.92, "CCSD(T) on a cluster": 2.2, "HSE06-D3(BJ)": 2.06, "rev-vdW-DF2": 1.93, "RPBE": 2.08, "ωB97M-V": 2.08}, "agreement": "The slab's 4 methods with dispersion span 0.16 eV, or 8% of r²SCAN+rVV10's value.", "zero_point_term_to_add_eV": {"r²SCAN+rVV10": -0.08}}, {"quantity": "saddle's energy from the gas", "definition": "The energy of the saddle less that of the reactants apart. It's negative where the saddle lies below the gas's level.", "eV": {"r²SCAN+rVV10": 1.45, "CCSD(T) on a cluster": 1.81, "HSE06-D3(BJ)": 1.64, "rev-vdW-DF2": 1.5, "RPBE": 1.88, "ωB97M-V": 1.66}, "agreement": "The slab's 4 methods with dispersion agree on the sign, and span 0.21 eV, or 14% of r²SCAN+rVV10's value. RPBE, without dispersion, has the same sign as r²SCAN+rVV10.", "zero_point_term_to_add_eV": {"r²SCAN+rVV10": -0.01}}, {"quantity": "reverse barrier", "definition": "The energy of the saddle less that of the path's end.", "eV": {"r²SCAN+rVV10": 3.21, "CCSD(T) on a cluster": 3.52, "HSE06-D3(BJ)": 3.24, "rev-vdW-DF2": 3.11, "RPBE": 3.49, "ωB97M-V": 3.33}, "agreement": "The slab's 4 methods with dispersion span 0.22 eV, or 7% of r²SCAN+rVV10's value.", "zero_point_term_to_add_eV": {"r²SCAN+rVV10": -0.07}}, {"quantity": "adsorption energy", "definition": "The energy of the path's start less that of the reactants apart. It's negative where the gas binds, before it reacts. Only places near the reacting sites were searched.", "eV": {"r²SCAN+rVV10": -0.46, "CCSD(T) on a cluster": -0.39, "HSE06-D3(BJ)": -0.42, "rev-vdW-DF2": -0.43, "RPBE": -0.2, "ωB97M-V": -0.41}, "agreement": "The slab's 4 methods with dispersion agree on the sign, and span 0.05 eV, or 11% of r²SCAN+rVV10's value. RPBE, without dispersion, has the same sign as r²SCAN+rVV10.", "zero_point_term_to_add_eV": {"r²SCAN+rVV10": 0.08}}, {"quantity": "reaction energy", "definition": "The energy of the products apart less that of the reactants apart. It's negative where the step releases energy. The surface after was relaxed from this path's end, and may not be in its lowest form.", "eV": {"r²SCAN+rVV10": -1.69, "CCSD(T) on a cluster": -1.64, "HSE06-D3(BJ)": -1.52, "rev-vdW-DF2": -1.55, "RPBE": -1.65, "ωB97M-V": -1.59}, "agreement": "The slab's 4 methods with dispersion agree on the sign, and span 0.17 eV, or 10% of r²SCAN+rVV10's value. RPBE, without dispersion, has the same sign as r²SCAN+rVV10.", "zero_point_term_to_add_eV": {"r²SCAN+rVV10": 0.04}}, {"quantity": "reaction energy before anything leaves", "definition": "The energy of the path's end less that of the reactants apart.", "eV": {"r²SCAN+rVV10": -1.76, "CCSD(T) on a cluster": -1.72, "HSE06-D3(BJ)": -1.6, "rev-vdW-DF2": -1.61, "RPBE": -1.6, "ωB97M-V": -1.67}, "agreement": "The slab's 4 methods with dispersion agree on the sign, and span 0.16 eV, or 9% of r²SCAN+rVV10's value. RPBE, without dispersion, has the same sign as r²SCAN+rVV10.", "zero_point_term_to_add_eV": {"r²SCAN+rVV10": 0.06}}, {"quantity": "desorption energy of what leaves", "definition": "The energy of the products apart less that of the path's end. It includes the surface's relaxation afterwards, and no barrier to it was searched for.", "eV": {"r²SCAN+rVV10": 0.07, "CCSD(T) on a cluster": 0.07, "HSE06-D3(BJ)": 0.08, "rev-vdW-DF2": 0.06, "RPBE": -0.05, "ωB97M-V": 0.07}, "agreement": "The slab's 4 methods with dispersion agree on the sign, and span 0.02 eV. RPBE, without dispersion, has the opposite sign to r²SCAN+rVV10.", "zero_point_term_to_add_eV": {"r²SCAN+rVV10": -0.02}}], "rate_constants": {"about": "log₁₀ of rates in s⁻¹ over one saddle at one site, by harmonic transition-state theory. Each takes its method's energies, and r²SCAN+rVV10's quantum vibrations of the atoms that the zero-point terms cover, with those under 50 cm⁻¹ raised to that. The spread is that of the methods with dispersion. It isn't the whole error, since tunnelling, other paths, anharmonic motion and the other atoms' entropy are left out. None is given where a barrier is too low for the theory, or from a molecule that the method binds by under 3kT. They haven't been checked against measurements, and aren't rates of growth or etching.", "tables": [{"of": "From the gas over the saddle. It's for a free site and an ideal gas at 1 Torr, and holds while adsorbed molecules mostly desorb again. None is given where they would mostly fill the site.", "rates": [{"celsius": 25, "log10_per_second": {"r²SCAN+rVV10": -21.6, "CCSD(T) on a cluster": -27.6, "HSE06-D3(BJ)": -24.8, "rev-vdW-DF2": -22.4, "RPBE": -28.8, "ωB97M-V": -25.1}, "spread_in_decades": 6.0}, {"celsius": 250, "log10_per_second": {"r²SCAN+rVV10": -11.3, "CCSD(T) on a cluster": -14.7, "HSE06-D3(BJ)": -13.1, "rev-vdW-DF2": -11.8, "RPBE": -15.4, "ωB97M-V": -13.3}, "spread_in_decades": 3.4}, {"celsius": 600, "log10_per_second": {"r²SCAN+rVV10": -5.8, "CCSD(T) on a cluster": -7.8, "HSE06-D3(BJ)": -6.8, "rev-vdW-DF2": -6.0, "RPBE": -8.2, "ωB97M-V": -7.0}, "spread_in_decades": 2.0}]}, {"of": "From the path's start over the saddle. The molecule can desorb instead, so this doesn't rank gases by how readily they react.", "rates": [{"celsius": 25, "log10_per_second": {"r²SCAN+rVV10": -19.2, "CCSD(T) on a cluster": -24.0, "HSE06-D3(BJ)": -21.6, "rev-vdW-DF2": -19.4, "RPBE": -22.0, "ωB97M-V": -21.8}, "spread_in_decades": 4.8}, {"celsius": 250, "log10_per_second": {"r²SCAN+rVV10": -5.9, "CCSD(T) on a cluster": -8.6, "HSE06-D3(BJ)": -7.3, "rev-vdW-DF2": -6.0, "RPBE": null, "ωB97M-V": -7.4}, "spread_in_decades": 2.7}, {"celsius": 600, "log10_per_second": {"r²SCAN+rVV10": 1.1, "CCSD(T) on a cluster": -0.5, "HSE06-D3(BJ)": 0.3, "rev-vdW-DF2": 1.1, "RPBE": null, "ωB97M-V": 0.2}, "spread_in_decades": 1.6}]}]}, "notes": ["A separate search over sites and conformers found no product of this equation alone that lies more than 0.05 eV below this path's."], "states": {"about": "All of these are r²SCAN+rVV10's, unless a key names another method. An atom's number is its place in the cell, and a bonded neighbour is any atom within about 1.3 times the sum of the covalent radii, which at a saddle can be a mere contact. Energies count from the surface before the step, with any arriving gas far away. An imaginary wavenumber is from DFT's curvature along a direction that the optimiser's model gave, so its size is a lower limit. Stiff vibrations are the harmonic ones above 1300 cm⁻¹, of the atoms around the reacting bonds alone. A slab's gap and edges are those of the whole thin slab at its k-points, surface states and underside included, so they aren't the material's own. Where a molecule has no bound empty level, its LUMO is a state of its box. The dipole is the whole cell's, and is positive where its positive end is on top.", "in_order": [{"state": "the surface before the step", "is": "a minimum", "lengths_Å": {"Si81–C113": 1.84}, "stiff_vibrations_per_cm": [1452, 1453, 3038, 3108, 3129], "bonded_neighbours_Å": {"Si81": "O85 1.62, O57 1.63, O78 1.63, C113 1.84", "C113": "H117 1.09, H125 1.09, H121 1.09, Si81 1.84"}, "bader_charges_e": {"Si81": 3.27, "C113": -0.76}, "gap_eV": {"r²SCAN+rVV10": 6.69, "HSE06-D3(BJ)": 7.41}, "band_edges_from_the_vacuum_eV": {"r²SCAN+rVV10": {"highest_filled": -7.33, "lowest_empty": -0.64}, "HSE06-D3(BJ)": {"highest_filled": -8.13, "lowest_empty": -0.72}}, "dipole_e_Å": 0.76}, {"state": "the arriving gas", "is": "a molecule of HF", "lengths_Å": {"F129–H130": 0.92}, "stiff_vibrations_per_cm": [4095], "bonded_neighbours_Å": {"F129": "H130 0.92", "H130": "F129 0.92"}, "bader_charges_e": {"F129": -0.72, "H130": 0.72}, "homo_lumo_gap_eV": {"r²SCAN+rVV10": 9.73, "HSE06-D3(BJ)": 10.74}}, {"state": "the path's start", "is": "a minimum", "energy_eV": -0.46, "lengths_Å": {"Si81–F129": 3.59, "C113–H130": 2.87, "F129–H130": 0.95, "Si81–C113": 1.84}, "stiff_vibrations_per_cm": [1449, 1451, 3034, 3110, 3128, 3534], "bonded_neighbours_Å": {"Si81": "O57 1.62, O78 1.62, O85 1.65, C113 1.84", "C113": "H125 1.09, H121 1.09, H117 1.09, Si81 1.84", "F129": "H130 0.95", "H130": "F129 0.95"}, "bader_charges_e": {"Si81": 3.26, "C113": -0.79, "F129": -0.78, "H130": 0.73, "sum over the atoms from the gas": -0.05}, "gap_eV": {"r²SCAN+rVV10": 6.79, "HSE06-D3(BJ)": 7.58}, "dipole_e_Å": 0.46}, {"state": "the saddle", "is": "a saddle", "energy_eV": 1.45, "lengths_Å": {"Si81–F129": 1.95, "C113–H130": 1.3, "F129–H130": 1.22, "Si81–C113": 2.1}, "angles_deg": {"H130–F129–Si81": 64, "C113–Si81–F129": 76, "F129–H130–C113": 162, "Si81–C113–H130": 58}, "imaginary_wavenumber_per_cm": 779, "stiff_vibrations_per_cm": [1403, 1447, 1715, 2999, 3103, 3170], "bonded_neighbours_Å": {"Si81": "O78 1.61, O85 1.61, O57 1.66, H130 1.80, F129 1.95, C113 2.10", "C113": "H125 1.09, H117 1.09, H121 1.10, H130 1.30, Si81 2.10", "F129": "H130 1.22, Si81 1.95", "H130": "F129 1.22, C113 1.30, Si81 1.80"}, "bader_charges_e": {"Si81": 3.31, "C113": -0.67, "F129": -0.79, "H130": 0.47}, "gap_eV": {"r²SCAN+rVV10": 6.64, "HSE06-D3(BJ)": 7.37}, "dipole_e_Å": 0.75}, {"state": "the path's end", "is": "a minimum", "energy_eV": -1.76, "lengths_Å": {"Si81–F129": 1.58, "C113–H130": 1.09, "F129–H130": 3.11, "Si81–C113": 4.75}, "bonded_neighbours_Å": {"Si81": "F129 1.58, O85 1.61, O57 1.61, O78 1.61", "C113": "H125 1.09, H117 1.09, H130 1.09, H121 1.09", "F129": "Si81 1.58", "H130": "C113 1.09"}, "bader_charges_e": {"Si81": 3.37, "C113": 0.02, "F129": -0.87, "H130": 0.0}, "gap_eV": {"r²SCAN+rVV10": 6.77, "HSE06-D3(BJ)": 7.52}, "dipole_e_Å": 0.55}, {"state": "the surface after the step", "is": "a minimum", "lengths_Å": {"Si81–F129": 1.58}, "bonded_neighbours_Å": {"Si81": "F129 1.58, O85 1.61, O57 1.61, O78 1.61", "F129": "Si81 1.58"}, "bader_charges_e": {"Si81": 3.37, "F129": -0.87}, "gap_eV": {"r²SCAN+rVV10": 6.79, "HSE06-D3(BJ)": 7.55}, "band_edges_from_the_vacuum_eV": {"r²SCAN+rVV10": {"highest_filled": -7.54, "lowest_empty": -0.75}, "HSE06-D3(BJ)": {"highest_filled": -8.32, "lowest_empty": -0.77}}, "dipole_e_Å": 0.56}, {"state": "the leaving gas", "is": "a molecule of CH₄", "lengths_Å": {"C113–H130": 1.09}, "bonded_neighbours_Å": {"C113": "H117 1.09, H130 1.09, H121 1.09, H125 1.09", "H130": "C113 1.09"}, "bader_charges_e": {"C113": 0.02, "H130": -0.01}, "homo_lumo_gap_eV": {"r²SCAN+rVV10": 9.73, "HSE06-D3(BJ)": 10.18}}]}, "structures": {"about": "Positions in Å of the reacting groups and the atoms that hold them, with the vacuum along +z. The minima and saddles are r²SCAN+rVV10's. The slab is periodic in its plane, so two bonded atoms may be printed a cell apart.", "the path's start": "O57 5.42 11.10 11.74; O78 3.92 13.12 12.40; Si81 5.22 12.26 12.85; O85 6.52 13.26 12.86; C113 5.06 11.61 14.56; H117 5.99 11.14 14.87; H121 4.85 12.42 15.27; H125 4.26 10.87 14.63; F129 7.09 14.16 15.25; H130 6.89 13.82 14.40", "the saddle": "O57 5.47 11.20 11.80; O78 3.92 13.09 12.39; Si81 5.27 12.39 12.93; O85 6.67 13.19 12.86; C113 5.14 10.90 14.40; H117 6.13 10.47 14.25; H121 4.93 10.84 15.48; H125 4.37 10.31 13.91; F129 4.93 13.37 14.58; H130 5.00 12.15 14.69", "the path's end": "O57 5.37 11.01 11.75; O78 3.91 13.10 12.38; Si81 5.21 12.25 12.77; O85 6.52 13.17 12.83; C113 5.49 10.27 17.08; H117 6.33 9.95 16.47; H121 5.49 9.73 18.02; H125 4.56 10.08 16.54; F129 4.99 11.68 14.23; H130 5.57 11.34 17.27"}, "run_times": ["search for the step's paths with the learned potential PET-MAD and D3(BJ) (130 atoms): 2,000 s on 16 vCPUs (Intel Xeon).", "starts for a second search with the learned potential PET-MAD and D3(BJ) (130 atoms): 307 s on 8 vCPUs (Intel Xeon).", "searches for saddles and their ends with a learned potential, and not DFT (130 atoms): 48 s on one shared H100.", "single points on a second search's paths with the learned potential PET-MAD and D3(BJ) (130 atoms): 84 s on 4 vCPUs (AMD EPYC).", "r²SCAN+rVV10 relaxation, with the learned potential PET-MAD choosing the steps, 7 runs (125 to 130 atoms): 47 to 145 s each on 16 vCPUs (AMD EPYC, AMD EPYC 9755, Intel Xeon).", "r²SCAN+rVV10 single point, with a search for lower electronic states, 10 runs (125 to 130 atoms): 47 to 123 s each on 16 vCPUs (AMD EPYC, AMD EPYC 9755, Intel Xeon, Intel Xeon 6975P-C).", "r²SCAN+rVV10 relaxation of a molecule in the DFT code, with the learned potential PET-MAD choosing the steps, 3 runs (2 to 5 atoms): 11 to 37 s each on 8 vCPUs (AMD EPYC, Intel Xeon).", "r²SCAN+rVV10 single point of a molecule in the DFT code, with a search for lower electronic states, 3 runs (2 to 5 atoms): 17 to 35 s each on 8 vCPUs (AMD EPYC, Intel Xeon).", "r²SCAN+rVV10 search for saddles and their ends in the DFT code, with the learned potential PET-MAD choosing the steps (130 atoms): 799 s on 16 vCPUs (Intel Xeon 6975P-C).", "search for the lowest product with the learned potential PET-MAD and D3(BJ) (130 atoms): 339 s on 16 vCPUs (AMD EPYC).", "first guesses at the step's saddles with the learned potential PET-MAD and D3(BJ) (130 atoms): 545 s on 16 vCPUs (AMD EPYC).", "relaxations with a learned potential, and not DFT (125 atoms): 25 s on one shared H100.", "checks of the proposed structures with the learned potential PET-MAD and D3(BJ) (130 atoms): 117 s on 8 vCPUs (AMD EPYC).", "rev-vdW-DF2 single point of a molecule in the DFT code, with a search for lower electronic states, 2 runs (2 to 5 atoms): 9 to 20 s each on 8 vCPUs (AMD EPYC).", "RPBE single point of a molecule in the DFT code, with a search for lower electronic states, 2 runs (2 to 5 atoms): 6 to 11 s each on 8 vCPUs (AMD EPYC).", "HSE06-D3(BJ) single point of a molecule in the DFT code, with a search for lower electronic states, 2 runs (2 to 5 atoms): 12 to 19 s each on 8 vCPUs (AMD EPYC).", "ωB97M-V single point of a molecule in the DFT code, with a search for lower electronic states, 2 runs (2 to 5 atoms): 30 to 51 s each on 8 vCPUs (AMD EPYC).", "rev-vdW-DF2 single point, with a search for lower electronic states (128 atoms): 70 s on 16 vCPUs (AMD EPYC 9755).", "RPBE single point, with a search for lower electronic states (128 atoms): 58 s on 16 vCPUs (Intel Xeon).", "HSE06-D3(BJ) single point, with a search for lower electronic states (128 atoms): 199 s on 16 vCPUs (AMD EPYC).", "ωB97M-V single point, with a search for lower electronic states (128 atoms): 461 s on 16 vCPUs (AMD EPYC).", "rev-vdW-DF2 single points on 4 structures in the DFT code, with a search for lower electronic states (130 atoms): 144 s on 16 vCPUs (AMD EPYC).", "RPBE single points on 4 structures in the DFT code, with a search for lower electronic states (130 atoms): 226 s on 16 vCPUs (Intel Xeon).", "HSE06-D3(BJ) single points on 4 structures in the DFT code, with a search for lower electronic states (130 atoms): 1,230 s on 16 vCPUs (Intel Xeon 6975P-C).", "ωB97M-V single points on 4 structures in the DFT code, with a search for lower electronic states (130 atoms): 3,100 s on 16 vCPUs (Intel Xeon).", "r²SCAN+rVV10 force constants by finite differences in the DFT code, 5 runs (125 to 130 atoms): 417 to 1,149 s each on 16 vCPUs (AMD EPYC, AMD EPYC 9755, Intel Xeon).", "r²SCAN+rVV10 force constants by finite differences in the DFT code, 2 runs (2 to 5 atoms): 25 to 99 s each on 8 vCPUs (AMD EPYC).", "single points of a molecule or a capped cluster in HSE06-D3(BJ), ωB97M-V, r²SCAN+rVV10, in a triple-zeta basis, in the DFT code, 7 runs (2 to 13 atoms): 3 to 10 s each on 8 vCPUs (AMD EPYC, AMD EPYC 9755).", "CCSD(T) of a molecule or a capped cluster in a triple-zeta basis, with MP2 in a quadruple-zeta one, in the DFT code, 4 runs (2 to 11 atoms): 4 to 56 s each on 8 vCPUs (AMD EPYC, AMD EPYC 9755).", "CCSD(T) of a molecule or a capped cluster in a triple-zeta basis, with MP2 in a quadruple-zeta one, in the DFT code, 3 runs (13 atoms): 14 to 17 s each on 16 vCPUs (AMD EPYC 9R45)."]}